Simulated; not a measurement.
{"formula": "YMgInAl", "space_group": "Pmmm", "property": "relaxed structure and formation energy", "method": {"name": "r²SCAN", "program": "dft", "known_error": "On alloys and other crystals with few anions or none in our tests, it missed measured formation enthalpies by 0.05 eV per atom and volumes by 1.5% on average. Its competing phases and elements may have used any of our builds. Put on one zero, their energies agreed within 0.13 meV per atom in nine of ten, but about one magnetic run in fifty ended in another state."}, "notes": ["A learned potential took the relaxation's first steps, and DFT finished it. No distortion of lower symmetry was looked for, except any that an order of spins or orbitals brings, so the crystal may be unstable against one.", "The hull is built from a list of measured and predicted phases of these elements, in the same method. Most of those were relaxed by a learned potential and then loosely by DFT, which in a few left the potential's cell as it was.", "In our tests the cohesive energies of 22 transition metals missed by 0.4 eV per atom on average, and a compound carries its elements' errors in proportion.", "The states at the Fermi level are averaged over about 0.1 eV.", "Our list of phases has no other structure of this formula, so none was compared."], "values": {"formation_energy_eV_per_atom": -0.425, "energy_above_hull_meV_per_atom": 51, "cohesive_energy_eV_per_atom": 3.38, "band_gap_eV": 0.0, "states_at_fermi_level_per_eV_per_atom": 0.29, "unenhanced_sommerfeld_coefficient_mJ_per_K2_per_mol_of_atoms": 0.67, "density_g_per_cm3": 4.73, "volume_Å3_per_atom": 22.36, "magnetic_order": "none", "dimensions_of_bonding": 3, "is_polar": false, "nearest_neighbours_Å": {"Mg–In": 3.14, "Y–Al": 3.14}, "neighbours": {"Y": "4 Al at 3.14 Å, 4 In at 3.17 Å and 4 Mg at 3.18 Å [cuboctahedron]", "Mg": "4 In at 3.14 Å, 4 Al at 3.17 Å and 4 Y at 3.18 Å [cuboctahedron]", "In": "4 Mg at 3.14 Å, 4 Y at 3.17 Å and 4 Al at 3.18 Å [cuboctahedron]", "Al": "4 Y at 3.14 Å, 4 Mg at 3.17 Å and 4 In at 3.18 Å [cuboctahedron]"}, "lowest_mixture_of_other_formulas": [{"formula": "YMgIn2", "space_group": "P4/mmm", "share_of_atoms": 0.5, "formation_energy_eV_per_atom": -0.517, "structure_is_from": "Alexandria"}, {"formula": "YAl2", "space_group": "Fd-3m", "share_of_atoms": 0.375, "formation_energy_eV_per_atom": -0.581, "structure_is_from": "the Materials Project"}, {"formula": "Mg", "share_of_atoms": 0.125}], "energy_above_that_mixture_meV_per_atom": 51}, "structure": {"cell": {"a": 4.414, "b": 4.461, "c": 4.542}, "sites": [["Y", "1a", 0, 0, 0], ["Mg", "1g", 0, 0.5, 0.5], ["In", "1d", 0.5, 0, 0.5], ["Al", "1f", 0.5, 0.5, 0]], "relaxed_in": "r²SCAN", "before_relaxation": {"source": "a calculated one from the Alexandria database", "space_group": "Pmmm", "cell": {"a": 4.431, "b": 4.46, "c": 4.572}, "sites": [["Y", "1a", 0, 0, 0], ["Mg", "1g", 0, 0.5, 0.5], ["In", "1d", 0.5, 0, 0.5], ["Al", "1f", 0.5, 0.5, 0]]}}, "notes_on_the_results": {"notes": ["The formation energy is relative to hcp Y (ferromagnetic in r²SCAN, unlike the real metal; the moments lower that metal by about 40 meV per Y atom), hcp Mg, tetragonal In and fcc Al.", "No lower state came from starting with parallel or opposed spins."]}, "run_times": {"relaxation_and_ground_state": ["The learned potential PET-MAD, first guess at the structure, which DFT may not use (4 atoms): 10 s on 4 vCPUs (Intel Xeon).", "r²SCAN single point, 10 runs: from 5 s (4 atoms, 360 k-points, light settings) to 9 s (8 atoms, 180 k-points, spin-polarised, light settings) on 4 vCPUs (AMD EPYC), summing to 70 s.", "r²SCAN relaxation (4 atoms, 384 k-points, 6 steps): 10 s on 4 vCPUs (AMD EPYC).", "r²SCAN relaxation (4 atoms, 2,420 k-points, 6 steps): 16 s on 16 vCPUs (AMD EPYC).", "r²SCAN single point with band energies (4 atoms, 490 k-points, bands at 389 k-points): 9 s on 4 vCPUs (AMD EPYC).", "Together these used 11 vCPU-minutes."]}}